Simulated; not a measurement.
{"formula": "BaMgH3F", "space_group": "Cmcm", "property": "orbital make-up of the electronic states", "method": {"name": "r²SCAN, with Löwdin's projections of the states", "program": "our DFT code", "known_error": "In our tests on 61 crystals, our DFT code and VASP agreed within 0.05 eV on a centre and 1 point on a share nine times in ten, but another choice of orbitals often changes a share by 10 to 60% of itself, and typically moves a centre by 0.1 eV, or by 0.3 for an early metal's d and 0.7 for a metal's p."}, "notes": ["Our DFT code projects the states on free atoms' orbitals, made orthogonal by Löwdin's method, and our own script averages over energy, so counts and shares are approximate.", "A shell's centre is the mean energy of the middle 80% of its filled states, over all its element's atoms, and its marks are the means around their 10% and 90% points. Its count includes its share of the bonds, so a formally empty shell has one too.", "What a shell has below the lowest energy that is counted, as in the 2s bands of N, O and F, is left out, so its count can be short.", "Energies are from the valence-band top, and states are counted down to −12 eV, or −17 for Ba 5p. A shell may have gaps between its marks, so its centre is a mean and needn't be a level. Weight in a distant band can pull a mark far out, and the centre too.", "The shares of the highest filled and the lowest empty state are means over any states that are degenerate with them. Those within 0.3 eV can differ, since a flatter band nearby can outweigh that state.", "The rest of the states lies in shells that aren't named, such as most elements' outer s, or in no orbital, as between the atoms. Most metals' empty p shells aren't projected on, so their neighbours' counts and shares take in part of that weight.", "The empty d shell of Ba is projected on for the shares, and not for the counts.", "The d shell of Ba is wide enough to take in part of the neighbours' states, so its weight in the filled states can be too high.", "These states are calculated without spin–orbit coupling, which would split Ba 5p.", "The remaining notes are on the crystal's structure and ground state.", "The gap in r²SCAN is typically 20 to 30% too narrow, by our tests."], "structure": {"cell": {"a": 4.163, "b": 13.703, "c": 5.647}, "sites": [["Ba", "4c", 0, 0.3636, 0.25], ["Mg", "4c", 0, 0.096, 0.25], ["H", "4a", 0, 0, 0], ["H", "8f", 0, 0.1899, 0.0093], ["F", "4c", 0, 0.5831, 0.25]], "relaxed_in": "r²SCAN", "starting_structure": "a calculated one, made by putting other elements into a structure from the Materials Project or the Crystallography Open Database and relaxing it with the learned potential PET-OMat"}, "values": {"filled_shells": {"Ba 5p": {"electrons_per_atom": 6.0, "centre_eV": -12.46, "lower_mark_eV": -12.7, "upper_mark_eV": -11.8}, "H 1s": {"electrons_per_atom": 1.6, "centre_eV": -2.38, "lower_mark_eV": -4.0, "upper_mark_eV": -1.1}, "F 2p": {"electrons_per_atom": 5.8, "centre_eV": -5.65, "lower_mark_eV": -6.5, "upper_mark_eV": -4.7}}, "shares_within_0.3_eV_of_the_valence_band_top_percent": {"H 1s": 91, "Ba 5d": 5, "the rest": 3}, "shares_within_0.3_eV_of_the_conduction_band_bottom_percent": {"Ba 5d": 71, "H 1s": 1, "F 2p": 1, "the rest": 27}, "shares_of_the_highest_filled_state_percent": {"H 1s": 95, "Ba 5d": 1, "the rest": 4}, "shares_of_the_lowest_empty_state_percent": {"Ba 5d": 72, "the rest": 28}}, "ground_state": {"method": "r²SCAN", "program": "our DFT code", "energy_above_hull_meV_per_atom": 24, "magnetic_order": "none"}, "notes_on_the_results": {"notes": ["The highest energy at which Ba 5p holds most of the states is −12.16 eV, and the next band begins 5.25 eV above that."]}, "run_times": {"this_property": ["Our DFT code, r²SCAN single point with density of states, 2 runs (12 atoms, 245 k-points, 1,960-point k-mesh for the density of states): 17 to 32 s each on 16 vCPUs (Intel Xeon).", "Of these, the runs added for the analysis of the shells (methods run: r²SCAN) used 4.5 vCPU-minutes.", "Of these, the runs added for the analysis of the band edges (methods run: r²SCAN) used 8.5 vCPU-minutes.", "A calculation may also rest on runs that weren't added for it."]}}